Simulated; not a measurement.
{"formula": "CuMgF5", "space_group": "C2/c", "property": "orbital make-up of the electronic states", "method": {"name": "r²SCAN, with Löwdin's projections of the states", "program": "our DFT code", "known_error": "In our tests on 61 crystals, our DFT code and VASP agreed within 0.05 eV on a centre and 1 point on a share nine times in ten, but another choice of orbitals often changes a share by 10 to 60% of itself, and typically moves a centre by 0.1 eV, or by 0.3 for an early metal's d and 0.7 for a metal's p."}, "notes": ["Our DFT code projects the states on free atoms' orbitals, made orthogonal by Löwdin's method, and our own script averages over energy, so counts and shares are approximate.", "A shell's centre is the mean energy of the middle 80% of its filled states, over all its element's atoms, and its marks are the means around their 10% and 90% points. Its count includes its share of the bonds, so a formally empty shell has one too.", "What a shell has below the lowest energy that is counted, as in the 2s bands of N, O and F, is left out, so its count can be short.", "Energies are from the valence-band top, and states are counted down to −12 eV. A shell may have gaps between its marks, so its centre is a mean and needn't be a level. Weight in a distant band can pull a mark far out, and the centre too.", "The shares of the highest filled and the lowest empty state are means over any states that are degenerate with them. Those within 0.3 eV can differ, since a flatter band nearby can outweigh that state.", "The rest of the states lies in shells that aren't named, such as most elements' outer s, or in no orbital, as between the atoms. Most metals' empty p shells aren't projected on, so their neighbours' counts and shares take in part of that weight.", "The remaining notes are on the crystal's structure and ground state.", "r²SCAN can choose the wrong magnetic order, or give one to a crystal that really has none."], "caution": "The crystal's structure or ground state is in some doubt; see the notes after the results.", "values": {"filled_shells": {"Cu 3d": {"electrons_per_atom": 8.6, "centre_eV": -3.35, "lower_mark_eV": -5.6, "upper_mark_eV": -0.8}, "F 2p": {"electrons_per_atom": 5.7, "centre_eV": -1.99, "lower_mark_eV": -4.6, "upper_mark_eV": -0.4}}, "shares_within_0.3_eV_of_the_valence_band_top_percent": {"F 2p": 83, "Cu 3d": 16, "the rest": 1}, "shares_within_0.3_eV_of_the_conduction_band_bottom_percent": {"Cu 3d": 60, "F 2p": 37, "the rest": 3}, "shares_of_the_highest_filled_state_percent": {"F 2p": 82, "Cu 3d": 17, "the rest": 1}, "shares_of_the_lowest_empty_state_percent": {"Cu 3d": 63, "F 2p": 34, "the rest": 3}}, "structure": {"cell": {"a": 8.3, "b": 6.04, "c": 7.161, "beta": 115.47}, "sites": [["Cu", "4a", 0, 0, 0], ["Mg", "4e", 0, 0.4666, 0.25], ["F", "4e", 0, 0.1008, 0.25], ["F", "8f", 0.0209, 0.3053, 0.9652], ["F", "8f", 0.2448, 0.0388, 0.6322]], "relaxed_in": "r²SCAN", "starting_structure": "a calculated one from the Materials Project"}, "ground_state": {"method": "r²SCAN", "program": "our DFT code", "energy_above_hull_meV_per_atom": 57, "magnetic_order": "antiferromagnetic"}, "notes_on_the_results": {"notes": ["The remaining notes are on the crystal's structure and ground state.", "In its magnetic order, a distortion shifts atoms by up to 0.01 Å, which is averaged out in the structure that is given.", "Without a U, the gap in r²SCAN of a compound with moments on an open d shell can be several times too narrow."]}, "run_times": {"this_property": ["Our DFT code, r²SCAN single point with density of states (28 atoms, 72 k-points, 648-point k-mesh for the density of states, spin-polarised): 2.9 min on 16 vCPUs (AMD EPYC)."]}}